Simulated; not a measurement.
{"formula": "NaPt3B", "space_group": "P6/mmm", "property": "phonon-limited electrical resistivity", "method": {"name": "Harmonic phonons and their coupling to the electrons by linear response in r²SCAN, without spin–orbit coupling, and then the Boltzmann equation, whose result our own script scales to the converged plasma energy", "program": "dft", "known_error": "In our tests it gave 0.35 to 1.6 times the measured resistivities of 37 compounds, and typically 0.85 times."}, "notes": ["The mesh of phonons stands for a supercell 11 Å wide. The electrons' smearing of 0.4 eV, with which the phonons were calculated, can hide a weak charge-density wave. For the sums over the Fermi surface, the phonons and their coupling were interpolated onto a much denser mesh.", "The resistivity that is given without an axis is the inverse of the conductivity's mean over directions, the mean free path is a mean too, and the plasma energy a root mean square.", "Spin–orbit coupling is left out, which may matter with Pt.", "In our tests on 20 superconductors, λ in r²SCAN was typically 1.5 times the value inferred from experiment."], "caution": "The crystal's structure or ground state is in some doubt; see the notes after the results.", "values": {"resistivity_300K_microohm_cm": 8.0, "resistivity_by_axis_300K_microohm_cm": {"a": 9.1, "c": 6.5}, "resistivity_rise_300K_percent_per_K": 0.37, "resistivity_77K_microohm_cm": 1.5, "resistivity_of_8nm_wire_along_best_of_three_axes_300K_microohm_cm": 14, "current_weighted_mean_free_path_300K_nm": 18, "drude_lifetime_300K_fs": 21, "electronic_thermal_conductivity_by_wiedemann_franz_300K_W_per_m_K": 92, "plasma_energy_eV": 5.4, "plasma_energy_by_axis_eV": {"a": 5.2, "c": 5.9}, "root_mean_square_fermi_speed_1e6_m_per_s": 0.78, "states_of_both_spins_at_fermi_level_per_eV_per_atom": 0.28, "electron_phonon_coupling_lambda": 0.21, "transport_electron_phonon_coupling": 0.21, "phonon_energy_below_which_half_of_the_transport_coupling_lies_meV": 11, "phonon_energy_below_which_half_of_the_resistivity_at_77K_lies_meV": 10}, "structure": {"cell": {"a": 5.56, "c": 5.523}, "sites": [["Na", "1a", 0, 0, 0], ["Na", "1b", 0, 0, 0.5], ["Pt", "6i", 0.5, 0, 0.2577], ["B", "2c", "1/3", "2/3", 0]], "relaxed_in": "r²SCAN", "starting_structure": "a calculated one from the Materials Project"}, "ground_state": {"method": "r²SCAN", "program": "dft", "energy_above_hull_meV_per_atom": 0, "magnetic_order": "none"}, "notes_on_the_results": {"notes": ["In μΩ cm, the resistivity is 1207 times the transport coupling, λ_tr, over the square of the plasma energy in eV, times 0.94 for how fully 300 K excites the phonons, and times 0.97 for the rest: the current favours the states that scatter least, and the bands change within kT of the Fermi level. The rise with temperature and the value at 77 K are by Ziman's formula, which at 77 K lay 10 to 80% above the full Boltzmann equation in our tests.", "The wire is a square one along c, the best of three directions at right angles, whose walls scatter every electron diffusely. Wires in other directions may differ: in our two tests on cubic metals, they gave up to 7% more in NiAl, and about twice as much in ReO₃.", "The mean free path isn't scaled to the converged plasma energy, and its convergence with the mesh for the Fermi surface wasn't checked. With an eighth of the points on the mesh for the Fermi surface, the resistivity comes out 3% lower, and changes by up to 3% along single directions, and the wire's differs by 1%. The full mesh's density of states is within 3% of the converged one. The phonons' own mesh wasn't refined.", "The remaining notes are on the crystal's structure and ground state.", "Learned potentials relaxed some other structures of this formula and put them higher, and DFT didn't calculate them, so one may still be lower."]}, "run_times": {"this_property": ["r²SCAN single point, 2 runs (10 atoms): 6 s (4×4×4 k-mesh) and 10 s (9×9×9 k-mesh) on 4 vCPUs (AMD EPYC).", "r²SCAN relaxation (10 atoms, 7×7×7 k-mesh, 4 steps): 11 s on 4 vCPUs (AMD EPYC).", "r²SCAN DFPT electron–phonon coupling with its ground state, Boltzmann resistivity and Eliashberg equations (10 atoms, 6×6×6 k-mesh, 2×2×2 q-mesh, 16×16×16 fine k- and q-mesh): 13 min on 60 vCPUs (Intel Xeon).", "Together these used 13 vCPU-hours."]}}